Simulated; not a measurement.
{"formula": "V6W5Mo", "space_group": "Immm", "property": "Bader charges", "method": {"name": "r²SCAN, with Bader's analysis of the density", "program": "our DFT code", "known_error": "In our tests on over 100 crystals, our DFT code's and VASP's mean charges of an element differed by 0.01 e in the median, and by about 0.3 e at most, in perchlorates, where our DFT code's match a calculation with all the electrons."}, "notes": ["Sites are numbered by element in the order of the structure's list, and are given only where an element's atoms differ by 0.05 e or more.", "A Bader charge is not an oxidation state: in a salt it's usually smaller, and in an alloy it also counts how the atoms share the space.", "Our own script averages the atoms' charges, and gives any maximum of the density on a bond between two like atoms of a non-metal or metalloid to those atoms.", "Electrons between the atoms, as in an electride, count as an atom's unless the density has a maximum there.", "The values leave out spin–orbit coupling."], "structure": {"cell": {"a": 4.337, "b": 6.123, "c": 13.004}, "sites": [["V", "4g", 0, 0.2512, 0], ["V", "8l", 0, 0.2494, 0.3337], ["W", "2b", 0, 0.5, 0.5], ["W", "4i", 0, 0, 0.1664], ["W", "4j", 0.5, 0, 0.3324], ["Mo", "2c", 0.5, 0.5, 0]], "relaxed_in": "r²SCAN", "starting_structure": "a calculated one from the Alexandria database"}, "values": {"mean_charges_e": {"V": 0.72, "W": -0.77, "Mo": -0.47}, "charges_of_unlike_sites_e": {"W1": -0.8, "W2": -0.73, "W3": -0.8}, "mean_basin_volumes_Å3": {"V": 10.2, "W": 18.8, "Mo": 17.1}}, "ground_state": {"method": "r²SCAN", "program": "our DFT code", "energy_above_hull_meV_per_atom": 5, "magnetic_order": "none"}, "run_times": {"this_property": ["Our DFT code, r²SCAN single point with Bader charges (12 atoms, 540 k-points): 17 s on 16 vCPUs (AMD EPYC)."]}}